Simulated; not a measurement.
{"material": "amorphous As₃₆Ge₂₈S₃₆", "nominal_atomic_percent": {"As": 36.0, "Ge": 28.0, "S": 36.0}, "how_its_cells_were_made": "A learned potential (a NEP) cooled 6 melts of about 100 atoms (starting temperature 1200 K) at 0.7 K/ps, under 0.3 GPa, and another, PET-MAD, annealed them. VASP, in r²SCAN+rVV10 without spin, then relaxed each glass's atoms and volume at 0 K. The melts were cooled under a load, which was chosen to bring six trial glasses near their measured densities. So fast a quench leaves more disorder than a real glass has, and the composition may really crystallise or unmix.", "cell": "Number 2 of 6. One cell's values scatter about the glass's.", "atoms_in_the_cell": {"As": 36, "Ge": 28, "S": 36}, "structure": {"method": "A learned potential's quench, last relaxed in r²SCAN+rVV10 by our DFT code.", "cubic_cell_side_angstrom": 13.581, "positions_angstrom": {"As": [[2.68, 8.82, 4.79], [5.48, 8.17, 1.78], [8.84, 10.35, 12.38], [2.41, 9.04, 8.02], [3.45, 11.8, 6.37], [7.99, 6.17, 4.14], [3.76, 0.65, 6.35], [8.29, 5.78, 6.57], [7.84, 2.22, 2.32], [4.3, 4.78, 2.62], [11.78, 4.23, 6.02], [10.9, 8.62, 5.06], [13.05, 7.59, 8.47], [6.02, 10.45, 0.86], [3.26, 9.13, 2.38], [13.02, 12.83, 0.13], [5.53, 11.59, 4.04], [2.34, 6.23, 10.85], [3.91, 11.43, 11.9], [4.56, 9.26, 9.17], [4.67, 7.45, 13.09], [8.31, 2.52, 13.51], [8.95, 9.97, 5.9], [10.62, 6.05, 7.21], [11.89, 2.97, 8.17], [7.72, 9.28, 3.84], [9.58, 7.79, 3.13], [4.21, 13.07, 10.09], [1.24, 8.28, 10.0], [10.43, 4.71, 9.32], [6.56, 13.57, 10.82], [0.41, 4.74, 11.06], [4.06, 11.41, 2.08], [6.47, 0.8, 8.48], [4.33, 3.38, 12.12], [7.57, 11.41, 2.58]], "Ge": [[11.07, 0.57, 12.97], [2.05, 3.73, 2.56], [3.21, 13.22, 13.58], [12.18, 6.17, 10.28], [12.41, 12.53, 6.18], [0.45, 4.09, 8.72], [0.94, 7.87, 2.01], [0.83, 13.14, 11.7], [9.08, 4.13, 3.27], [11.6, 10.44, 3.54], [12.7, 10.21, 0.49], [4.96, 11.53, 8.29], [11.62, 12.56, 9.66], [3.61, 4.95, 9.15], [6.11, 1.71, 12.56], [1.53, 11.45, 8.05], [7.88, 8.12, 7.19], [5.3, 0.45, 4.38], [10.52, 9.18, 10.94], [7.89, 2.31, 5.98], [5.37, 7.92, 7.33], [12.25, 3.44, 1.3], [0.5, 0.64, 1.9], [8.56, 8.45, 9.57], [1.71, 1.06, 5.08], [7.06, 7.06, 12.54], [5.0, 5.07, 0.23], [5.61, 2.73, 3.26]], "S": [[1.31, 13.0, 3.58], [0.48, 5.9, 7.32], [11.26, 12.53, 4.26], [5.31, 0.47, 0.64], [2.28, 1.14, 11.9], [10.09, 13.32, 11.09], [13.56, 10.69, 6.36], [9.98, 2.88, 5.07], [11.53, 7.47, 12.0], [8.34, 2.05, 8.14], [0.46, 4.84, 1.35], [1.54, 6.95, 4.03], [13.53, 0.89, 6.49], [9.19, 0.4, 0.51], [1.61, 3.31, 4.72], [7.06, 12.22, 7.84], [2.45, 3.14, 8.42], [7.28, 5.23, 0.29], [7.51, 0.36, 5.05], [1.71, 11.07, 11.58], [8.45, 8.43, 0.03], [12.35, 1.8, 2.76], [0.14, 10.18, 2.69], [2.31, 1.86, 1.44], [6.2, 3.62, 5.35], [12.26, 10.47, 10.21], [11.89, 2.69, 12.77], [10.75, 4.94, 1.99], [4.48, 5.81, 7.28], [10.62, 10.53, 1.53], [10.71, 12.77, 7.65], [5.4, 4.17, 10.3], [4.85, 8.3, 5.16], [7.69, 6.56, 10.45], [13.36, 0.32, 9.89], [7.49, 10.18, 10.6]]}}, "density": {"method": "The volume that VASP's r²SCAN+rVV10 gave after the learned potential's quench.", "known_error": "It was about 4% under the measured density in 32 chalcogenide glasses and films.", "g_per_cm3": 3.9}, "thermal_conductivity": {"method": "Calculated by the harmonic theory of Allen and Feldman, in r²SCAN+rVV10 without spin, by our plane-wave PAW DFT code. That relaxed the cell's atoms again at its volume, to 0.003 eV/Å, and found its force constants by perturbation theory, at 300 eV and Γ. They were interpolated to 4×4×4 wavevectors, with the long-ranged forces of the Born charges. A mode's diffusivity sums its couplings to the others by the heat flux, and we gave that sum's delta function a Gaussian's standard deviation of 0.57 meV, which is four spacings of the lower half of the modes. The modes have Bose–Einstein statistics, and the structure is frozen at every temperature. Anharmonicity, the long free paths of sound waves, any electrons' heat and a film's interfaces are left out.", "known_error": "It usually reads low, and it failed its check on changes. For about 35 chalcogenide glasses and films at room temperature, it gave a median of about 0.75 of the measured value, and 0.6 to 1.15 for eight in ten. Most bulk selenides read about 0.7, as did Ge₂Sb₂Te₅, the best-measured film, while one laboratory's films and two Te-rich glasses mostly read high. It followed the changes among bulk Ge–Ga–Se glasses, but among like tellurides it did worse than assuming none. Other temperatures are unchecked, and many such glasses soften or crystallise below 600 K.", "at_300_k_w_per_m_k": 0.213, "along_x_y_and_z_at_300_k_w_per_m_k": [0.228, 0.188, 0.223], "by_temperature_w_per_m_k": {"100 K": 0.181, "150 K": 0.198, "200 K": 0.206, "250 K": 0.211, "300 K": 0.213, "400 K": 0.216, "500 K": 0.217, "600 K": 0.218}}, "dielectric_response": {"method": "Perturbation theory in r²SCAN+rVV10 by our DFT code, on one shifted k-point, with the ions' part from the harmonic modes at Γ. One soft mode can dominate that part in a cell.", "known_error": "These weren't checked against measurements, and defect levels in a quenched cell's gap can inflate them. In 99 chalcogenide cells the electronic constant was a median 6% above that of a method in VASP, and the static one 9%.", "electronic_dielectric_constant": 9.03, "static_dielectric_constant": 13.2, "mean_born_charges_e": {"As": 0.1, "Ge": 2.18, "S": -1.79}}, "run_times": ["r²SCAN+rVV10 relaxation, perturbation theory with a field and Allen–Feldman sums in our DFT code (100 atoms): 723 s on 16 vCPUs (AMD EPYC)."]}